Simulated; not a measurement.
{"formula": "LiHo3Ge2O8F2", "space_group": "C2/c", "property": "point defect", "of": {"defect": "Sb on Ge's site"}, "method": {"name": "HSE06 supercell at one k-point, with the atoms held where r²SCAN left them after a search in PBEsol, and corrected for its size", "program": "VASP 6.6.1, with our DFT code for the band gap and the permittivities, and pydefect 0.10.1 for the correction"}, "notes": ["Charges from +1 to −1 were calculated, in a supercell of 96 atoms whose images lie 11.6 Å apart. There, at one mean-value k-point, away from Γ, VASP relaxed eleven defect structures with PBEsol, and then, with r²SCAN, the best at each charge that the defect held. A relaxation stops, often at its first step in the second functional, once it is predicted to gain under 4 meV more in the first or 8 meV in the second, and that gain is counted. One that runs out of steps may have up to 50 meV left. The size correction (after Kumagai and Oba) uses a static permittivity of 11.4 to 16.5 by axis.", "Only the nearest neighbours are listed, so longer bonds may be left out.", "The remaining notes are on the crystal's structure and ground state.", "Ho is calculated as trivalent, with its 4f electrons held in the core, so their moment and levels are left out. Its PAW file is pslibrary's, regenerated with an added f projector that was set by agreement with VASP.", "The gap in r²SCAN is usually too narrow, but the 4f levels that are left out, above all Pr's and Tb's, can really lie inside a wide gap, and make the real one narrower still."], "caution": "Some of these results are doubtful; see the notes after them.", "values": {"host_band_gap_eV": 6.18, "stable_charges": [1, -1], "transition_levels": [{"charges": "+1/-1", "above_valence_band_eV": 4.16, "below_conduction_band_eV": 2.02}]}, "structure": {"cell": {"a": 17.533, "b": 5.04, "c": 11.574, "beta": 130.71}, "sites": [["Li", "4c", 0.25, 0.25, 0], ["Ho", "4e", 0, 0.7104, 0.25], ["Ho", "8f", 0.1212, 0.2939, 0.1496], ["Ge", "8f", 0.1455, 0.2645, 0.4901], ["O", "8f", 0.0329, 0.4229, 0.4283], ["O", "8f", 0.1321, 0.0796, 0.9756], ["O", "8f", 0.1556, 0.4313, 0.3665], ["O", "8f", 0.2285, 0.4055, 0.6712], ["F", "8f", 0.0701, 0.0929, 0.6676]], "relaxed_in": "r²SCAN", "starting_structure": "a measured one from the Crystallography Open Database"}, "ground_state": {"method": "r²SCAN", "program": "our DFT code", "energy_above_hull_meV_per_atom": 7, "magnetic_order_without_4f_moments": "none"}, "notes_on_the_results": {"notes": ["VASP then ran HSE06 on three of the defect's structures and on the perfect cell, with the atoms held. Those are the states that were stable in r²SCAN or might become so, and the hybrid hasn't tested any other charge. The valence-band top is the perfect cell's highest level, moved by r²SCAN's step from its k-point to the true top, and the gap of 6.2 eV is HSE06's by our DFT code. The 4f electrons of Ho are held in the core, so any band edge, level or trapping that they would bring is left out.", "As the Fermi level rises through the gap, the defect's charge goes from +1 to −1. (+1/−1) lies 4.16 eV above the valence-band top and 2.02 eV below the conduction-band bottom. It takes more than one electron at once (negative U), and there the charge 0 lies 0.25 eV higher.", "Counting from the valence-band top, the study from r²SCAN's energies, in the same gap, has (+1/−1) at 4.10 eV.", "At a charge of +1, it has 5 O at 1.88 to 2.10 Å, where Ge had 4 O at 1.74 to 1.79 Å, and lies 0.3 Å off the site. At a charge of −1, it has 4 O at 1.99 to 2.17 Å, where Ge had 4 O at 1.74 to 1.79 Å, and lies 0.5 Å off the site, and one O atom has moved 0.7 Å away from the defect's site.", "HSE06 often makes so wide a gap too narrow, by a few tenths of an eV or, in the widest, by over 2 eV, so levels may lie further from one edge or both than is given, and one just inside the true gap may be missed."], "on_the_method": {"known_error": "Twenty donors' levels were 0.13 eV from measured ones on average, but the eight deeper than 0.1 eV were 0.3 off and the worst 1.2."}}, "run_times": {"this_property": ["Our DFT code, r²SCAN single point (32 atoms, 24 k-points): 35 s on 4 vCPUs (Intel Xeon).", "Our DFT code, HSE06 single point (32 atoms, 24 k-points): 2.0 min on 16 vCPUs (AMD EPYC).", "Our DFT code, r²SCAN single point with band energies (32 atoms, 72 k-points, bands at 4 k-points): 17 s on 16 vCPUs (Intel Xeon).", "Our DFT code, r²SCAN DFPT Γ-point phonons, permittivity and Born charges with their ground state (32 atoms, 24 k-points, 24-point k-mesh for the field's response in a reduced basis): 26 min on 16 vCPUs (Intel Xeon).", "pydefect, finite-size charge corrections, 12 runs: 1 to 3 s each on 4 vCPUs (AMD EPYC), summing to 29 s.", "Its runs, timed or not, include those on the perfect crystal, and the semilocal search for the defect's structures."]}}